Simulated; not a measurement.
{"formula": "CsCdVO4", "space_group": "P2_1", "property": "relaxed structure and formation energy", "method": {"name": "r²SCAN", "program": "dft", "known_error": "On oxides and halides in our tests, it missed measured formation enthalpies by 0.07 eV per atom and volumes by 1% on average. Its competing phases and elements may have used any of our builds. Put on one zero, their energies agreed within 0.13 meV per atom in nine of ten, but about one magnetic run in fifty ended in another state."}, "notes": ["A learned potential took the relaxation's first steps, and DFT finished it. No distortion of lower symmetry was looked for, except any that an order of spins or orbitals brings, so the crystal may be unstable against one.", "The hull is built from a list of measured and predicted phases of these elements, in the same method. Most of those were relaxed by a learned potential and then loosely by DFT, which in a few left the potential's cell as it was.", "In our tests the cohesive energies of 22 transition metals missed by 0.4 eV per atom on average, and a compound carries its elements' errors in proportion.", "A label such as Cs1 counts that element's sites, in the structure's order.", "The formation energy is relative to bcc Cs, hcp Cd, bcc V and O₂ molecules.", "Our list of phases has no other structure of this formula, so none was compared.", "In a chromate or an alkali metal's vanadate, the gap in r²SCAN can be too wide, as four were by 15 to 23% in our tests."], "caution": "Some of these results are doubtful; see the notes after them.", "structure": {"cell": {"a": 9.598, "b": 5.837, "c": 9.765, "beta": 90.2}, "sites": [["Cs", "2a", 0.0088, 0, 0.3067], ["Cs", "2a", 0.4931, 0.5469, 0.7987], ["Cd", "2a", 0.1799, 0.9975, 0.9055], ["Cd", "2a", 0.3379, 0.5567, 0.427], ["V", "2a", 0.1978, 0.4987, 0.0978], ["V", "2a", 0.3005, 0.0179, 0.5702], ["O", "2a", 0.0334, 0.5299, 0.1612], ["O", "2a", 0.1955, 0.7852, 0.5474], ["O", "2a", 0.2305, 0.2384, 0.4784], ["O", "2a", 0.2119, 0.6347, 0.9429], ["O", "2a", 0.2343, 0.2122, 0.0773], ["O", "2a", 0.3145, 0.6176, 0.2104], ["O", "2a", 0.3174, 0.0898, 0.7397], ["O", "2a", 0.4592, -0.0675, 0.5032]], "relaxed_in": "r²SCAN", "before_relaxation": {"source": "a guess, made by putting other elements into another crystal's structure, and relaxing or resizing it with learned potentials", "space_group": "P2_1", "cell": {"a": 9.653, "b": 6.02, "c": 9.801, "beta": 90.23}, "sites": [["Cs", "2a", 0.0053, 0, 0.3134], ["Cs", "2a", 0.492, 0.5084, 0.8043], ["Cd", "2a", 0.1764, 0.987, 0.9046], ["Cd", "2a", 0.3247, 0.5351, 0.4269], ["V", "2a", 0.1982, 0.49, 0.0973], ["V", "2a", 0.3015, 0.029, 0.571], ["O", "2a", 0.0355, 0.5212, 0.1655], ["O", "2a", 0.2086, 0.7917, 0.5365], ["O", "2a", 0.2113, 0.2464, 0.4976], ["O", "2a", 0.2128, 0.6348, 0.9455], ["O", "2a", 0.2322, 0.2121, 0.0683], ["O", "2a", 0.3187, 0.5922, 0.2101], ["O", "2a", 0.3197, 0.0729, 0.7442], ["O", "2a", 0.4629, 0.007, 0.4995]]}}, "values": {"formation_energy_eV_per_atom": -2.19, "energy_above_hull_meV_per_atom": 0, "cohesive_energy_eV_per_atom": 4.73, "band_gap_eV": 3.7, "gap_is_direct": true, "least_direct_gap_eV": 3.7, "density_g_per_cm3": 4.37, "volume_Å3_per_atom": 19.54, "magnetic_order": "none", "dimensions_of_bonding": 3, "is_polar": true, "nearest_neighbours_Å": {"V–O": 1.7, "Cd–O": 2.15, "Cs–O": 2.94}, "neighbours": {"Cs1": "8 O at 2.94 to 3.47 Å [1 more O at 3.81 Å]", "Cs2": "7 O (5 at 3.04 to 3.21 and 2 at 3.63 to 3.67 Å) [1 more O at 3.81 Å]", "Cd1": "4 O (1 at 2.15, 2 at 2.16 and 1 at 2.17 Å) [CdO₄ tetrahedron, angles 106 to 114°]", "Cd2": "5 O (4 at 2.16 to 2.24 and 1 at 2.59 Å)", "V1 and V2": "4 O at 1.70 to 1.73 Å [VO₄ tetrahedron, angles 104 to 112°]", "O1, O2, O4 and O5": "1 V at 1.71 to 1.72 Å, 1 Cd at 2.15 to 2.24 Å (V–O–Cd 100 to 139°) and 2 Cs at 2.94 to 3.41 Å", "O3 and O7": "1 V at 1.70 to 1.71 Å, 1 Cd at 2.16 to 2.18 Å (V–O–Cd 125 to 127°) and 2 Cs (1 at 3.04 to 3.21 and 1 at 3.47 to 3.63 Å)", "O6": "1 V at 1.71 Å, 1 Cd at 2.16 Å (V–O–Cd 129°) and 1 Cs at 3.11 Å", "O8": "1 V at 1.73 Å, 2 Cd at 2.18 and 2.59 Å and 1 Cs at 3.06 Å"}, "shortest_distances_of_other_pairs_Å": {"Cd–V": 3.05, "Cs–V": 3.8, "Cs–Cd": 3.92}, "lowest_mixture_of_other_formulas": [{"formula": "Cs5V3O10", "space_group": "P4_12_12", "share_of_atoms": 0.514, "formation_energy_eV_per_atom": -2.503, "structure_is_by_analogy": true}, {"formula": "Cd9V4O19", "space_group": "P1", "share_of_atoms": 0.457, "formation_energy_eV_per_atom": -1.888, "structure_is_from": "the Materials Project"}, {"formula": "CdO", "space_group": "Fm-3m", "share_of_atoms": 0.029, "formation_energy_eV_per_atom": -1.257, "structure_is_from": "the Materials Project"}], "energy_above_that_mixture_meV_per_atom": -4}, "notes_on_the_results": {"notes": ["The crystal's relaxation moved far from the starting structure.", "Through its 4 O, Cd1 shares corners with 4 V. Through its 5 O, Cd2 shares an edge with 1 V, and corners with 2 Cd (Cd–O–Cd 140°) and 3 V. Through its 4 O, V1 shares corners with 4 Cd. Through its 4 O, V2 shares an edge with 1 Cd, and corners with 3 Cd. That count leaves out Cs.", "No moments survive from a start with parallel spins.", "The band gap is direct, at the zone-boundary point k = (0, 0, 0.5). The valence bands are as high at the zone-boundary point k = (0.5, 0, 0), to within 0.01 eV. Here k is in the reciprocal axes of the conventional cell."]}, "run_times": {"relaxation_and_ground_state": ["The learned potential PET-OMat, first guess at the structure, which DFT may not use (28 atoms): 16 s on 4 vCPUs (AMD EPYC).", "r²SCAN single point, 2 runs (28 atoms): 11 s (18 k-points, spin-polarised) and 47 s (72 k-points) on 16 vCPUs.", "r²SCAN relaxation (28 atoms, 18 k-points, 9 steps): 52 s on 16 vCPUs (Intel Xeon).", "r²SCAN single point with band energies, 2 runs (28 atoms, 16 k-points): 41 s (bands at 31 k-points) and 43 s (bands at 68 k-points) on 16 vCPUs (Intel Xeon).", "Together these used 53 vCPU-minutes."]}}